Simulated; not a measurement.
{"formula": "Hf2Zr2Co2In5", "space_group": "P2/m", "property": "electric field gradients and quadrupole couplings", "method": {"name": "r²SCAN", "program": "dft", "known_error": "In our tests on 74 crystals, none a known magnet or with a U, 83 quadrupole couplings lay typically 10% from the measured ones, but small ones can be far off, and in four salts with nearly degenerate d orbitals Fe's Mössbauer splittings were mostly 1.6 to 3 times too large."}, "notes": ["The gradients are for atoms at rest. Vzz is the tensor's principal value of largest size. A coupling is the size of eQVzz/h, for the isotope's tabulated quadrupole moment Q (Stone, IAEA, INDC(NDS)-0833, 2021). A site's number counts its element's sites in the structure's order.", "Spin–orbit coupling is left out, which can move the gradients at and beside Hf and In. In our tests it moved some heavy elements' by next to nothing, and Bi's in Bi₂Se₃ by over half.", "The gradients are those of the magnetic state, whose order, uneven filling of the orbitals or slight distortion can give a site a gradient or an asymmetry that the structure's symmetry forbids. Where it makes a site's atoms differ, the largest is given. An NQR line leaves out the hyperfine field of that order, which would split it.", "The remaining notes are on the crystal's structure and ground state.", "r²SCAN puts the magnetic metals Cr, Fe and Co too low in energy beside many of their compounds, so one that has been made can seem unstable, most of all where that element is among its competing phases.", "r²SCAN can give a metal moments that are too large, or that the real one lacks, and can choose the wrong order."], "caution": "Some of these results are doubtful; see the notes after them.", "structure": {"cell": {"a": 7.5, "b": 3.243, "c": 9.102, "beta": 94.26}, "sites": [["Hf", "2m", 0.3012, 0, 0.5608], ["Zr", "2m", 0.3162, 0, 0.1534], ["Co", "2n", 0.4249, 0.5, 0.3663], ["In", "1b", 0, 0.5, 0], ["In", "2n", 0.04, 0.5, 0.3332], ["In", "2n", 0.3408, 0.5, 0.8561]], "relaxed_in": "r²SCAN", "starting_structure": "a calculated one, made by putting other elements into a structure from the Materials Project or the Crystallography Open Database and relaxing it with the learned potential PET-OMat"}, "values": {"sites": {"Hf": {"Vzz_1e21_V_per_m2": -13.4, "asymmetry": 0.73, "isotope": "177Hf", "quadrupole_coupling_size_MHz": 1095, "highest_NQR_line_MHz": 221}, "Zr": {"Vzz_1e21_V_per_m2": -6.01, "asymmetry": 1.0, "isotope": "91Zr", "quadrupole_coupling_size_MHz": 25.6, "highest_NQR_line_MHz": 6.78}, "Co": {"Vzz_1e21_V_per_m2": 7.59, "asymmetry": 0.52, "isotope": "59Co", "quadrupole_coupling_size_MHz": 77.1, "highest_NQR_line_MHz": 16.1}, "In1": {"Vzz_1e21_V_per_m2": -16.2, "asymmetry": 0.63, "Vzz_axis": "at 58° to its shortest bond (to In)", "isotope": "115In", "quadrupole_coupling_size_MHz": 301, "highest_NQR_line_MHz": 48.6}, "In2": {"Vzz_1e21_V_per_m2": -11.0, "asymmetry": 0.22, "Vzz_axis": "at 18° to its shortest bond (to Co)", "isotope": "115In", "quadrupole_coupling_size_MHz": 205, "highest_NQR_line_MHz": 34.0}, "In3": {"Vzz_1e21_V_per_m2": -9.98, "asymmetry": 0.28, "Vzz_axis": "towards a neighbouring Co", "isotope": "115In", "quadrupole_coupling_size_MHz": 186, "highest_NQR_line_MHz": 30.9}}}, "ground_state": {"method": "r²SCAN", "program": "dft", "energy_above_hull_meV_per_atom": 1, "magnetic_order": "antiferromagnetic"}, "notes_on_the_results": {"notes": ["By Löwdin's projections, In1's p orbital along the axis of Vzz holds 0.89 electrons, and the two across it 0.66 each on average; In2's p orbital along the axis of Vzz holds 0.90 electrons, and the two across it 0.71 each on average; In3's p orbital along the axis of Vzz holds 0.87 electrons, and the two across it 0.73 each on average. These counts move charge from anions to cations, so they compare only between sites with like neighbours, and to about 0.03 electron. In our tests such counts followed large changes of a gradient, but not always those of about 10%.", "At Hf, Zr and Co, a coarser mesh of k-points may change the gradient by up to a quarter, or by 0.04 × 10²¹ V/m² where it is small.", "Where the asymmetry is near 1, Vzz's sign and axis say little."]}, "run_times": {"this_property": ["r²SCAN single point with electric field gradients, 2 runs (22 atoms, spin-polarised): 79 s (200 k-points) and 1.9 min (420 k-points) on 16 vCPUs (AMD EPYC).", "r²SCAN single point (22 atoms, 200 k-points, spin-polarised): 2.0 min on 16 vCPUs (AMD EPYC).", "Together these used 84 vCPU-minutes."]}}